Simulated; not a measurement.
{"formula": "In3IBrCl", "space_group": "P2_1/m", "property": "electric field gradients and quadrupole couplings", "method": {"name": "r²SCAN+rVV10", "program": "dft", "known_error": "In our tests on 74 crystals, 83 quadrupole couplings of various elements lay typically 10% from the measured ones, and within 25% four times in five, though small ones can be far off."}, "notes": ["The gradients are for atoms at rest. Vzz is the tensor's principal value of largest size. A coupling is the size of eQVzz/h, for the isotope's tabulated quadrupole moment Q (Stone, IAEA, INDC(NDS)-0833, 2021). A site's number counts its element's sites in the structure's order.", "Spin–orbit coupling is left out, which can move the gradients at and beside In and I. In our tests it moved some heavy elements' by next to nothing, and Bi's in Bi₂Se₃ by over half.", "The remaining notes are on the crystal's structure and ground state.", "The gap of a halide in r²SCAN+rVV10 is typically 25 to 35% too narrow, by our tests."], "caution": "Some of these results are doubtful; see the notes after them.", "structure": {"cell": {"a": 8.81, "b": 4.518, "c": 10.181, "beta": 106.57}, "sites": [["In", "2e", 0.0186, 0.25, 0.2168], ["In", "2e", 0.462, 0.25, 0.1054], ["In", "2e", 0.7453, 0.25, 0.5391], ["I", "2e", 0.2435, 0.25, 0.7171], ["Br", "2e", 0.8068, 0.25, 0.927], ["Cl", "2e", 0.4289, 0.25, 0.3679]], "relaxed_in": "r²SCAN+rVV10", "starting_structure": "a calculated one from the Alexandria database"}, "values": {"sites": {"In1": {"Vzz_1e21_V_per_m2": -3.6, "asymmetry": 0.14, "isotope": "115In", "quadrupole_coupling_size_MHz": 67.2, "highest_NQR_line_MHz": 11.2}, "In2": {"Vzz_1e21_V_per_m2": -6.14, "asymmetry": 0.57, "isotope": "115In", "quadrupole_coupling_size_MHz": 115, "highest_NQR_line_MHz": 18.6}, "In3": {"Vzz_1e21_V_per_m2": -5.07, "asymmetry": 0.45, "isotope": "115In", "quadrupole_coupling_size_MHz": 94.6, "highest_NQR_line_MHz": 15.5}, "I": {"Vzz_1e21_V_per_m2": 4.65, "asymmetry": 0.58, "isotope": "127I", "quadrupole_coupling_size_MHz": 77.3, "highest_NQR_line_MHz": 21.9}, "Br": {"Vzz_1e21_V_per_m2": 1.07, "asymmetry": 0.91, "isotope": "79Br", "quadrupole_coupling_size_MHz": 7.98, "highest_NQR_line_MHz": 4.5}, "Cl": {"Vzz_1e21_V_per_m2": -3.56, "asymmetry": 0.34, "Vzz_axis": "along b", "isotope": "35Cl", "quadrupole_coupling_size_MHz": 7.03, "highest_NQR_line_MHz": 3.58}}}, "ground_state": {"method": "r²SCAN+rVV10", "program": "dft", "energy_above_hull_meV_per_atom": 14, "magnetic_order": "none"}, "notes_on_the_results": {"notes": ["By Löwdin's projections, Cl's p orbital along the axis of Vzz holds 1.85 electrons, and the two across it 1.77 each on average. These counts move charge from anions to cations, so they compare only between sites with like neighbours, and to about 0.03 electron. In our tests an imbalance of under 0.2 electron followed the gradient poorly.", "Where the asymmetry is near 1, Vzz's sign and axis say little."]}, "run_times": {"this_property": ["r²SCAN+rVV10 single point with electric field gradients (12 atoms, 100 k-points): 11 s on 16 vCPUs (Intel Xeon).", "r²SCAN+rVV10 single point (12 atoms, 100 k-points): 7 s on 16 vCPUs (AMD EPYC).", "Together these used 4.8 vCPU-minutes."]}}